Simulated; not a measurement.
{"formula": "Cr3N2", "space_group": "I4/mmm", "property": "magnetocrystalline anisotropy and orbital moments", "method": {"name": "r²SCAN with spin–orbit coupling, in the projected form, by second variation, summed by tetrahedra", "program": "dft", "known_error": "On 20 ferromagnetic metals in our tests, given their measured structures and orders, it had the measured easy direction for 16 and the anisotropy constant within a factor of two for 10, but another order can reverse its sign. r²SCAN has no unique form for spins that can tilt. On 60 random magnets with small cells, in the DFT code but with smearing, older PAW data and coarser k-meshes, the spin–orbit part in its multicollinear form, which we trust less, differed from the projected form's by a median of 21%, and had the other sign for 6. In the projected form, second variation came within 10% of self-consistent runs for 56 of the 58 of those that had both."}, "notes": ["The anisotropy is for 0 K, and includes the dipolar energy. We haven't tested the orbital moments against measurements.", "The remaining notes are on the crystal's structure and ground state.", "r²SCAN can give a metal moments that are too large, or that the real one lacks, and can choose the wrong order.", "r²SCAN puts the magnetic metals Cr, Fe and Co too low in energy beside many of their compounds, so this crystal's energy above the hull may be too high."], "structure": {"cell": {"a": 2.926, "c": 11.628}, "sites": [["Cr", "2a", 0, 0, 0], ["Cr", "4e", 0, 0, 0.3431], ["N", "4e", 0, 0, 0.1688]], "relaxed_in": "r²SCAN", "starting_structure": "a calculated one from the Alexandria database"}, "values": {"anisotropy_constant_MJ_per_m3": -1.01, "anisotropy_energy_meV_per_magnetic_atom": -0.1, "easy_plane_at_right_angles_to": "c", "direction_is_clear_of_the_k_point_error": true, "field_that_turns_it_out_of_the_plane_T": 5.3, "spin_magnetisation_T": 0.47, "orbital_moments_μB": {"spins along c": {"Cr1": -0.013, "Cr2": -0.021}, "spins along a": {"Cr1": -0.011, "Cr2": -0.018}}}, "ground_state": {"method": "r²SCAN", "program": "dft", "energy_above_hull_meV_per_atom": 83, "magnetic_order": "ferrimagnetic"}, "notes_on_the_results": {"notes": ["In the calculated order, spins are opposed in all of the Cr1–Cr2 pairs at 2.76 Å and in none of the Cr1–Cr1 pairs at 2.93 Å. An element's sites are numbered as they come in the structure. The real crystal's pattern can be another.", "Spin–orbit coupling is added to the collinear state by second variation. In r²SCAN the spin moments within atomic spheres are Cr1 −2.37, Cr2 2.16 μB.", "The spins lie in the plane at right angles to c. Along c they cost 0.104 meV per magnetic atom more, so K = −1.01 MJ/m³.", "In meV per magnetic atom, the energy along a less that along c is made of −0.032 from spin–orbit coupling in second variation with smearing, −0.001 from removing the smearing and −0.071 from the dipolar fields between the atoms (without a sample's shape). Half the change in each element's spin–orbit energy is Cr −0.033, N +0.001. That splits what two elements cause together equally between them, and would add up to the first part if second order were exact.", "Orbital moments are means over a site's atoms, projected on orthogonalised (Löwdin) atomic orbitals, in second variation, and positive where parallel to the atom's spin.", "As a magnet it has no easy axis, and so no magnetic hardness.", "The dipolar part is summed over the spin density of the run without spin–orbit coupling. It leaves out each atom's field on itself, taking an atom to be all the points that lie nearest to it. With touching spheres as the atoms, it would be −0.077 meV per magnetic atom, in place of −0.071.", "In its projected form, r²SCAN sees the spin density only along the direction that is being tested, so a tilt of the spins away from that direction has no exchange field.", "The finest k-mesh has 9,000 points. The directions' energies are summed on it by tetrahedra, which have no smearing but converge more slowly with the k-mesh. The density, the spin and orbital moments and the elements' shares have a Gaussian smearing of 0.1 eV. The PAW data and the cutoff, of 561 eV, are the defaults of the DFT code."]}, "run_times": {"this_property": ["r²SCAN single point (5 atoms, 1,125 k-points, spin-polarised): 15 s on 4 vCPUs (Intel Xeon).", "NumPy and SciPy, dipolar sum over the spin density: 3 s on 4 vCPUs (Intel Xeon).", "r²SCAN single point with force-theorem magnetic anisotropy, continued from the converged state (5 atoms, 1,125 k-points, 9,000-point k-mesh for the non-self-consistent bands, spin-polarised): 94 s on 4 vCPUs (Intel Xeon).", "Together these used 7.5 vCPU-minutes."]}}